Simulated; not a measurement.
{"formula": "La3Ga", "space_group": "Pm-3m", "property": "plasma frequency and Fermi velocity", "method": {"name": "r²SCAN", "program": "The DFT code and BoltzTraP2 26.3.1", "known_error": "In our tests on 28 metals, its plasma frequencies missed the measured ones by 13% in the median and were mostly too high, most of all in the magnets Fe and FeSn, at 1.7 and 2.6 times the measured."}, "notes": ["BoltzTraP2 interpolated the bands from 84 irreducible k-points. The sums over the Fermi surface are at 300 K, without spin–orbit coupling. The plasma frequency is Drude's, unscreened. All electrons are taken to have one mean free path λ, which isn't calculated. Correlations that make electrons heavier are left out.", "The remaining notes are on the crystal's structure and ground state.", "A real form can lie above another if it is made at high pressure or temperature. DFT can also misrank two forms, as r²SCAN puts rutile above anatase, and hcp Co above bcc."], "values": {"plasma_frequency_eV": 4.21, "rms_fermi_velocity_1e5_m_per_s": 3.67, "resistivity_times_mean_free_path_1e-16_ohm_m2": 11.3}, "structure": {"cell": {"a": 4.933}, "sites": [["La", "3c", 0, 0.5, 0.5], ["Ga", "1a", 0, 0, 0]], "relaxed_in": "r²SCAN", "starting_structure": "a calculated one from the Materials Project"}, "ground_state": {"method": "r²SCAN", "program": "dft", "energy_above_hull_meV_per_atom": 72, "magnetic_order": "none"}, "notes_on_the_results": {"notes": ["The remaining notes are on the crystal's structure and ground state.", "The crystal lies 72 meV per atom above another structure of this formula, one from our own calculations in space group P2_1/c."]}, "run_times": {"this_property": ["r²SCAN single point with band energies, 3 runs (4 atoms, 500 k-points): from 5 s (bands at 40 k-points) to 14 s (bands at 320 k-points) on 4 vCPUs (AMD EPYC), summing to 26 s.", "BoltzTraP2, band interpolation and Boltzmann transport, 2 runs (4 atoms, 4 bands): 3 s (40 irreducible k-points) and 3 s (84 irreducible k-points) on 4 vCPUs (AMD EPYC).", "Together these used 2.1 vCPU-minutes."]}}